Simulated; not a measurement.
{"formula": "HfNb3Mo2", "space_group": "P4/mmm", "property": "relaxed structure and formation energy", "method": {"name": "r²SCAN", "program": "dft", "known_error": "On alloys and other crystals with few anions or none in our tests, it missed measured formation enthalpies by 0.05 eV per atom and volumes by 1.5% on average. Its competing phases and elements may have used any of our builds. Put on one zero, their energies agreed within 0.13 meV per atom in nine of ten, but about one magnetic run in fifty ended in another state."}, "notes": ["A learned potential took the relaxation's first steps, and DFT finished it. No distortion of lower symmetry was looked for, except any that an order of spins or orbitals brings, so the crystal may be unstable against one.", "The values with spin–orbit coupling rest on a further run, with no atom moved. All the others leave it out.", "The hull is built from a list of measured and predicted phases of these elements, in the same method. Most of those were relaxed by a learned potential and then loosely by DFT, which in a few left the potential's cell as it was.", "In our tests the cohesive energies of 22 transition metals missed by 0.4 eV per atom on average, and a compound carries its elements' errors in proportion.", "The states at the Fermi level are averaged over about 0.1 eV.", "A label such as Nb1 counts that element's sites, in the structure's order.", "The formation energy is relative to hcp Hf, bcc Nb and bcc Mo.", "Our list of phases has no other structure of this formula, so none was compared."], "structure": {"cell": {"a": 3.248, "c": 10.091}, "sites": [["Hf", "1a", 0, 0, 0], ["Nb", "1d", 0.5, 0.5, 0.5], ["Nb", "2h", 0.5, 0.5, 0.1898], ["Mo", "2g", 0, 0, 0.338]], "relaxed_in": "r²SCAN", "before_relaxation": {"source": "a calculated one from the Alexandria database", "space_group": "P4/mmm", "cell": {"a": 3.259, "c": 10.121}, "sites": [["Hf", "1a", 0, 0, 0], ["Nb", "1d", 0.5, 0.5, 0.5], ["Nb", "2h", 0.5, 0.5, 0.1882], ["Mo", "2g", 0, 0, 0.338]]}}, "values": {"formation_energy_eV_per_atom": -0.057, "energy_above_hull_meV_per_atom": 42, "cohesive_energy_eV_per_atom": 6.21, "band_gap_eV": 0.0, "states_at_fermi_level_per_eV_per_atom": 1.07, "unenhanced_sommerfeld_coefficient_mJ_per_K2_per_mol_of_atoms": 2.52, "density_g_per_cm3": 10.13, "volume_Å3_per_atom": 17.74, "magnetic_order": "none", "formation_energy_with_spin_orbit_eV_per_atom": -0.059, "band_gap_with_spin_orbit_eV": 0.0, "states_at_fermi_level_with_spin_orbit_per_eV_per_atom": 1.04, "dimensions_of_bonding": 3, "is_polar": false, "nearest_neighbours_Å": {"Nb–Mo": 2.74, "Hf–Nb": 2.99}, "neighbours": {"Hf": "8 Nb at 2.99 Å, 4 Hf at 3.25 Å and 2 Mo at 3.41 Å", "Nb1": "8 Mo at 2.82 Å and 6 Nb (2 at 3.13 and 4 at 3.25 Å)", "Nb2": "4 Mo at 2.74 Å, 4 Hf at 2.99 Å and 5 Nb (1 at 3.13 and 4 at 3.25 Å)", "Mo": "8 Nb (4 at 2.74 and 4 at 2.82 Å), 5 Mo (4 at 3.25 and 1 at 3.27 Å) and 1 Hf at 3.41 Å"}, "lowest_mixture_of_other_formulas": [{"formula": "Nb2Mo", "space_group": "I4/mmm", "share_of_atoms": 0.7, "formation_energy_eV_per_atom": -0.1, "structure_is_from": "Alexandria"}, {"formula": "Hf2NbMo3", "space_group": "R-3m", "share_of_atoms": 0.2, "formation_energy_eV_per_atom": -0.143, "structure_is_by_analogy": true}, {"formula": "Hf", "share_of_atoms": 0.1}], "energy_above_that_mixture_meV_per_atom": 42}, "notes_on_the_results": {"notes": ["No lower state came from starting with parallel or opposed spins."]}, "run_times": {"relaxation_and_ground_state": ["The learned potential PET-MAD, first guess at the structure, which DFT may not use (6 atoms): 13 s on 4 vCPUs (AMD EPYC).", "r²SCAN single point, 18 runs: from 8 s (6 atoms, 288 k-points, light settings) to 29 s (12 atoms, 144 k-points, spin-polarised, light settings) on 4 vCPUs, summing to 4.5 min.", "r²SCAN relaxation (6 atoms, 384 k-points, 5 steps): 14 s on 4 vCPUs (AMD EPYC).", "r²SCAN single point with band energies (6 atoms, 432 k-points, bands at 205 k-points): 20 s on 4 vCPUs (AMD EPYC).", "r²SCAN single point with density of states (6 atoms, 243 k-points, 1,944-point k-mesh for the density of states): 14 s on 4 vCPUs (AMD EPYC).", "r²SCAN+SOC single point with density of states (6 atoms, 243 k-points, 1,944-point k-mesh for the density of states): 17 s on 16 vCPUs (AMD EPYC).", "Together these used 27 vCPU-minutes."]}}